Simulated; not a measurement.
{"formula": "Mg2Ir2Si", "space_group": "P4/mbm", "property": "electric field gradients and quadrupole couplings", "method": {"name": "r²SCAN", "program": "dft", "known_error": "These runs use's own PAW data, which differ from the ground state's."}, "notes": ["The gradients are for atoms at rest. Vzz is the tensor's principal value of largest size. A coupling is the size of eQVzz/h, for the isotope's tabulated quadrupole moment Q (Stone, IAEA, INDC(NDS)-0833, 2021).", "Spin–orbit coupling is left out, which can move the gradients at and beside Ir. In our tests it moved some heavy elements' by next to nothing, and Bi's in Bi₂Se₃ by over half."], "caution": "Some of these results are doubtful; see the notes after them.", "values": {"sites": {"Mg": {"Vzz_1e21_V_per_m2": 2.18, "asymmetry": 0.39, "isotope": "25Mg", "quadrupole_coupling_size_MHz": 10.5, "highest_NQR_line_MHz": 3.06}, "Ir": {"Vzz_1e21_V_per_m2": -10.7, "asymmetry": 0.11, "Vzz_axis": "along c", "isotope": "191Ir", "quadrupole_coupling_size_MHz": 210, "highest_NQR_line_MHz": 105}, "Si": {"Vzz_1e21_V_per_m2": 8.21, "asymmetry": 0.0}}}, "structure": {"cell": {"a": 6.104, "c": 4.357}, "sites": [["Mg", "4g", 0.1645, 0.6645, 0], ["Ir", "4h", 0.3512, 0.8512, 0.5], ["Si", "2b", 0, 0, 0.5]], "relaxed_in": "r²SCAN", "starting_structure": "a calculated one from the Open Quantum Materials Database"}, "ground_state": {"method": "r²SCAN", "program": "dft", "energy_above_hull_meV_per_atom": 39, "magnetic_order": "none"}, "notes_on_the_results": {"notes": ["By Löwdin's projections in the DFT code, Ir's d orbitals hold 8.41 electrons, and dxy + dx²−y² − (dxz + dyz)/2 − dz² is −0.38, with z along the axis of Vzz. These counts move charge from anions to cations, so they compare only between sites with like neighbours, and to about 0.03 electron. A positive imbalance makes Vzz more positive, but uneven p orbitals, which aren't counted, often outweigh it.", "The gradient at Ir is less sure than the known error says.", "At Mg and Si, a coarser mesh of k-points may change the gradient by up to a quarter, or by 0.04 × 10²¹ V/m² where it is small.", "The remaining notes are on the crystal's structure and ground state.", "The crystal lies 39 meV per atom above another structure of this formula, one from our own calculations in space group C2/m."]}, "run_times": {"this_property": ["r²SCAN single point with electric field gradients (10 atoms, 2,420 k-points): 2.0 min on 4 vCPUs (Intel Xeon).", "r²SCAN single point with electric field gradients on a coarser k-mesh as a check (10 atoms, 1,152 k-points): 29 s on 4 vCPUs (Intel Xeon).", "r²SCAN single point (10 atoms, 512 k-points): 27 s on 4 vCPUs (Intel Xeon).", "Together these used 12 vCPU-minutes."]}}